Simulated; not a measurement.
{"formula": "Ce2CoGa9Ge2", "space_group": "P4/nmm", "property": "Bader charges", "method": {"name": "r²SCAN, with Bader's analysis of the density", "program": "our DFT code", "known_error": "In our tests on over 100 crystals, our DFT code's and VASP's mean charges of an element differed by 0.01 e in the median, and by about 0.3 e at most, in perchlorates, where our DFT code's match a calculation with all the electrons."}, "notes": ["Sites are numbered by element in the order of the structure's list, and are given only where an element's atoms differ by 0.05 e or more.", "A Bader charge is not an oxidation state: in a salt it's usually smaller, and in an alloy it also counts how the atoms share the space.", "Our own script averages the atoms' charges, and gives any maximum of the density on a bond between two like atoms of a non-metal or metalloid to those atoms.", "Electrons between the atoms, as in an electride, count as an atom's unless the density has a maximum there.", "The remaining notes are on the crystal's structure and ground state.", "r²SCAN leaves the 4f electron of trivalent Ce at the Fermi level, which can make an insulator a metal. A partly filled 4f shell has several states in r²SCAN, and a calculation can end in one that is up to 0.1 eV per atom above the lowest. r²SCAN puts the magnetic metals Cr, Fe and Co too low in energy beside many of their compounds, so one that has been made can seem unstable, most of all where that element is among its competing phases.", "r²SCAN can give a metal moments that are too large, or that the real one lacks, and can choose the wrong order."], "structure": {"origin_choice": 2, "cell": {"a": 5.937, "c": 14.895}, "sites": [["Ce", "4f", 0.75, 0.25, 0.2449], ["Co", "2a", 0.75, 0.25, 0], ["Ga", "2c", 0.25, 0.25, 0.3472], ["Ga", "8j", 0.0141, 0.0141, 0.9151], ["Ga", "8j", 0.0297, 0.0297, 0.5838], ["Ge", "2c", 0.25, 0.25, 0.1829], ["Ge", "2c", 0.25, 0.25, 0.7689]], "relaxed_in": "r²SCAN", "starting_structure": "a measured one from the Crystallography Open Database"}, "values": {"mean_charges_e": {"Ce": 1.37, "Co": -0.54, "Ga": -0.06, "Ge": -0.81}, "charges_of_unlike_sites_e": {"Ga1": -0.32, "Ga2": 0.07, "Ga3": -0.14, "Ge1": -0.88, "Ge2": -0.75}, "mean_basin_volumes_Å3": {"Ce": 20.6, "Co": 14.1, "Ga": 18.2, "Ge": 21.7}}, "ground_state": {"method": "r²SCAN", "program": "our DFT code", "energy_above_hull_meV_per_atom": 40, "magnetic_order": "antiferromagnetic"}, "run_times": {"this_property": ["Our DFT code, r²SCAN single point with Bader charges (56 atoms, 98 k-points, spin-polarised): 16 min on 16 vCPUs (AMD EPYC)."]}}